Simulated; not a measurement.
{"formula": "C6H18F4GeP2", "space_group": "P2_1/c", "property": "relaxed structure and formation energy", "method": {"name": "r²SCAN+rVV10", "program": "dft", "known_error": "On molecular and organic crystals with hydrogen in our tests, none with a Hubbard U, it put 14 formation energies 0.1 eV per atom below their measured enthalpies, and made volumes 5% too small, on average. Its competing phases and elements may have used any of our builds. Put on one zero, their energies agreed within 0.13 meV per atom in nine of ten, but about one magnetic run in fifty ended in another state."}, "notes": ["The hull is built from a list of measured and predicted phases of these elements, in the same method. Most of those were relaxed by a learned potential and then loosely by DFT, which in a few left the potential's cell as it was.", "The formation energy leaves out zero-point energy, which matters with so much hydrogen.", "The cohesive energy is relative to free atoms, and not to free molecules.", "The groups are judged by their atoms' distances, and leave out bonds to metals.", "A label such as C1 counts that element's sites, in the structure's order.", "Our list of phases has no other structure of this formula, so none was compared.", "In a crystal of molecules, the gap in r²SCAN+rVV10 was typically 35 to 45% narrower than by G₀W₀ in our tests."], "structure": {"cell": {"a": 5.997, "b": 9.901, "c": 11.153, "beta": 120.93}, "sites": [["Ge", "2a", 0, 0, 0], ["C", "4e", 0.1315, 0.1772, 0.6441], ["C", "4e", 0.2481, 0.6726, 0.3254], ["C", "4e", 0.3018, 0.1051, 0.345], ["P", "4e", 0.0485, 0.1556, 0.1723], ["H", "4e", 0.017, 0.6424, 0.9596], ["H", "4e", 0.1441, 0.1115, 0.7257], ["H", "4e", 0.2208, 0.7463, 0.2459], ["H", "4e", 0.3103, 0.575, 0.3076], ["H", "4e", 0.3198, 0.1791, 0.6516], ["H", "4e", 0.2751, -0.0007, 0.3618], ["H", "4e", 0.2933, 0.1697, 0.4217], ["H", "4e", 0.4007, 0.7044, 0.4292], ["H", "4e", 0.4892, 0.1161, 0.3521], ["F", "4e", 0.1515, 0.118, 0.9353], ["F", "4e", 0.3166, 0.5766, 0.6214]], "relaxed_in": "r²SCAN+rVV10", "before_relaxation": {"source": "a measured one from the Crystallography Open Database", "space_group": "P2_1/c", "cell": {"a": 6.147, "b": 10.168, "c": 11.269, "beta": 121.84}, "sites": [["Ge", "2a", 0, 0, 0], ["C", "4e", 0.119, 0.1819, 0.6381], ["C", "4e", 0.2385, 0.6669, 0.3235], ["C", "4e", 0.3065, 0.1115, 0.3436], ["P", "4e", 0.0482, 0.1545, 0.17], ["H", "4e", 0.0155, 0.6529, 0.9525], ["H", "4e", 0.131, 0.1232, 0.708], ["H", "4e", 0.2129, 0.7309, 0.2546], ["H", "4e", 0.2758, 0.583, 0.2993], ["H", "4e", 0.2788, 0.1826, 0.642], ["H", "4e", 0.2836, 0.023, 0.3646], ["H", "4e", 0.3072, 0.1706, 0.4102], ["H", "4e", 0.3793, 0.6936, 0.4133], ["H", "4e", 0.4668, 0.118, 0.3484], ["F", "4e", 0.1474, 0.1129, 0.9368], ["F", "4e", 0.3092, 0.5728, 0.6225]]}}, "values": {"formation_energy_eV_per_atom": -0.627, "energy_above_hull_meV_per_atom": 0, "cohesive_energy_eV_per_atom": 3.95, "band_gap_eV": 5.91, "gap_is_direct": false, "least_direct_gap_eV": 6.02, "density_g_per_cm3": 1.76, "volume_Å3_per_atom": 9.16, "magnetic_order": "none", "covalent_groups_of_non_metals_per_formula_unit": {"C3H9P": 2}, "dimensions_of_bonding": 0, "is_polar": false, "nearest_neighbours_Å": {"C–H": 1.09, "C–P": 1.8, "Ge–F": 1.84}, "neighbours": {"Ge": "4 F at 1.84 Å and 2 P at 2.36 Å [GeF₄P₂ octahedron]", "C1, C2 and C3": "3 H at 1.09 Å and 1 P at 1.80 to 1.81 Å", "P": "3 C (2 at 1.80 and 1 at 1.81 Å) and 1 Ge at 2.36 Å", "H1, H2, H3, H4, H5, H6, H7, H8 and H9": "1 C at 1.09 Å", "F1 and F2": "1 Ge at 1.84 Å"}, "lowest_mixture_of_other_formulas": [{"formula": "CH4", "space_group": "I-43m", "share_of_atoms": 0.726, "formation_energy_eV_per_atom": -0.258, "structure_is_from": "the Materials Project"}, {"formula": "PF5", "space_group": "P6_3/mmc", "share_of_atoms": 0.155, "formation_energy_eV_per_atom": -2.827, "structure_is_from": "the Materials Project"}, {"formula": "GeP", "space_group": "C2/m", "share_of_atoms": 0.065, "formation_energy_eV_per_atom": -0.021, "structure_is_from": "the Materials Project"}, {"formula": "C", "share_of_atoms": 0.048}, {"formula": "P", "share_of_atoms": 0.006}], "energy_above_that_mixture_meV_per_atom": -1}, "measured": ["Measured at 100 K: a = 6.147 Å, b = 10.168 Å, c = 11.269 Å and β = 121.84° (King et al., Dalton Transactions, 2021; COD 7708859). The relaxed volume is 5.1% smaller. In the measured cell, the relaxed fractional coordinates put every atom but H within 0.09 Å of its measured place, and every H within 0.25 Å. A measured place of H is often rough, above all where it was found with X-rays, which hardly see H and put it too near the atom that it is bonded to.", "Measured: volume 9.65 Å³/atom (100 K, diffraction)."], "notes_on_the_results": {"notes": ["DFT reaches this structure both by itself and after a learned potential has taken the relaxation's first steps. No distortion of lower symmetry was looked for, except any that an order of spins or orbitals brings, so the crystal may be unstable against one.", "Its volume ends 5% smaller than in the measured structure from which it began. The calculation leaves out thermal and zero-point expansion.", "The strongest bonds, judged by their lengths, form separate GeC₆P₂H₁₈F₄ groups, and the shortest contact between those is H–H at 2.07 Å. Between atoms other than H it is C–F at 3.14 Å.", "The formation energy is relative to diamond Ge, graphite, black P (measured enthalpies usually start from red P or else from white P, which lies higher), H₂ molecules and F₂ molecules.", "The relaxed crystal is itself among the listed phases, and the Materials Project or the COD lists a sample in its space group.", "No moments survive from a start with parallel spins.", "The band gap is indirect, from Γ to a point near k = (0.11, 0.39, −0.56). The least direct gap lies at Γ. Here k is in the reciprocal axes of the conventional cell."]}, "run_times": {"relaxation_and_ground_state": ["The learned potential PET-MAD, first guess at the structure, which DFT may not use (62 atoms): 29 s on 4 vCPUs (Intel Xeon).", "r²SCAN+rVV10 single point, 2 runs (62 atoms, 16 k-points, spin-polarised): 21 to 39 s each on 16 vCPUs (Intel Xeon).", "r²SCAN+rVV10 relaxation, 4 runs (62 atoms): from 17 s (12 k-points, 8 steps) to 45 s (16 k-points, 10 steps) on 16 vCPUs (Intel Xeon), summing to 1.8 min.", "r²SCAN+rVV10 single point with band energies, 4 runs (62 atoms, 16 k-points): from 12 s (bands at 9 k-points) to 19 s (bands at 35 k-points) on 16 vCPUs, summing to 61 s.", "Together these used 64 vCPU-minutes."]}}